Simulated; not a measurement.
{"formula": "MgCrO(PO4)", "space_group": "C2/c", "property": "Bader charges", "method": {"name": "r²SCAN+U (U = 1 eV on Cr), with Bader's analysis of the density", "program": "our DFT code", "known_error": "In our tests on over 100 crystals, our DFT code's and VASP's mean charges of an element differed by 0.01 e in the median, and by about 0.3 e at most, in perchlorates, where our DFT code's match a calculation with all the electrons."}, "notes": ["Sites are numbered by element in the order of the structure's list, and are given only where an element's atoms differ by 0.05 e or more.", "A Bader charge is not an oxidation state: in a salt it's usually smaller, and in an alloy it also counts how the atoms share the space.", "Our own script averages the atoms' charges, and gives any maximum of the density on a bond between two like atoms of a non-metal or metalloid to those atoms.", "The remaining notes are on the crystal's structure and ground state.", "In our tests on oxides, the gap in r²SCAN with a U missed measured ones by 0.5 eV on average, and was about as often too wide as too narrow.", "r²SCAN+U can choose the wrong magnetic order, or give one to a crystal that really has none."], "values": {"mean_charges_e": {"Mg": 1.77, "Cr": 1.96, "P": 3.87, "O": -1.52}, "charges_of_unlike_sites_e": {"O1": -1.34, "O2": -1.56, "O3": -1.56}, "mean_basin_volumes_Å3": {"Mg": 5.4, "Cr": 7.7, "P": 2.9, "O": 14.7}}, "structure": {"cell": {"a": 7.168, "b": 8.06, "c": 6.961, "beta": 117.42}, "sites": [["Mg", "4e", 0, 0.3148, 0.25], ["Cr", "4a", 0, 0, 0], ["P", "4e", 0, 0.6454, 0.25], ["O", "4e", 0, 0.0828, 0.25], ["O", "8f", 0.0284, 0.248, 0.5817], ["O", "8f", 0.183, 0.4799, 0.8602]], "relaxed_in": "r²SCAN+U (U = 1 eV on Cr)", "starting_structure": "a calculated one from the Alexandria database"}, "ground_state": {"method": "r²SCAN+U", "program": "our DFT code", "energy_above_hull_meV_per_atom": 104, "magnetic_order": "antiferromagnetic"}, "run_times": {"this_property": ["Our DFT code, r²SCAN+U single point with Bader charges (32 atoms, 120 k-points, spin-polarised): 43 s on 16 vCPUs (AMD EPYC)."]}}